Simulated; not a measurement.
{"formula": "C12H16Cl2N2Si", "space_group": "P-1", "property": "refractive index and optical absorption", "method": {"name": "r²SCAN+rVV10 by independent particles, moved to HSE06's gap, without excitons, local fields, phonons or spin–orbit coupling", "program": "dft", "known_error": "In our tests on three crystals of molecules or rare-gas atoms the refractive index was 6 to 9% too high, partly because their relaxed cells are denser than the measured ones."}, "notes": ["Local fields, which are strong in a molecule or a molecular ion, would lower the index most along its bonds, and can halve the birefringence.", "The onsets rest on HSE06's gap, which is too narrow in such crystals, and leave out excitons, which lower a real edge and so take back much of that error, or reverse it. In our two tests, that gap lay 0.3 and 0.4 eV above the measured edge of absorption.", "Coordinates of k are in the reciprocal axes of the conventional cell.", "The remaining notes are on the crystal's structure and ground state.", "In a crystal of molecules, the gap in r²SCAN+rVV10 was typically 35 to 45% narrower than by G₀W₀ in our tests."], "values": {"refractive_index_at_long_wavelengths": 1.77, "electronic_permittivity": 3.12, "refractive_index_at_589_nm": 1.81, "refractive_index_at_589_nm_by_polarisation": {"at 36° from b": 1.64, "at 46° from a": 1.87, "at 21° from c": 1.91}, "birefringence_at_long_wavelengths": 0.242, "birefringence_at_589_nm": 0.272, "abbe_number": 27, "onset_of_direct_absorption_at_1_per_μm_eV": 4.56, "onset_above_band_gap_eV": 0.04, "onset_of_direct_absorption_at_10_per_μm_eV": 4.63, "direct_absorption_at_589_nm_per_μm": 0, "efficiency_of_an_ideal_solar_cell_0.5_μm_thick_by_direct_absorption_percent": 0.0}, "structure": {"cell": {"a": 5.911, "b": 7.277, "c": 8.363, "alpha": 67.12, "beta": 77.63, "gamma": 79.59}, "sites": [["N", "2i", 0.2506, 0.8695, 0.8712], ["H", "2i", 0.0529, 0.93, 0.6789], ["H", "2i", 0.1654, 1.002, 0.1094], ["H", "2i", 0.1741, 0.7016, 0.478], ["H", "2i", 0.2151, 0.3752, 0.0992], ["H", "2i", 0.27, 0.3935, 0.3801], ["H", "2i", 0.3274, 0.9125, 0.3577], ["H", "2i", 0.4655, 0.7977, 0.0568], ["H", "2i", 0.4787, 0.6717, 0.4041], ["Si", "1a", 0, 0, 0], ["C", "2i", 0.2192, 0.8599, 0.7209], ["C", "2i", 0.339, 0.7615, 0.4578], ["C", "2i", 0.3736, 0.3078, 0.1543], ["C", "2i", 0.386, 0.7668, 0.6243], ["C", "2i", 0.4058, 0.3181, 0.3102], ["C", "2i", 0.4503, 0.7872, 0.9338], ["Cl", "2i", 0.0905, 0.3102, 0.8008]], "relaxed_in": "r²SCAN+rVV10", "starting_structure": "a measured one from the Crystallography Open Database"}, "ground_state": {"method": "r²SCAN+rVV10", "program": "dft", "energy_above_hull_meV_per_atom": 190, "magnetic_order": "none"}, "notes_on_the_results": {"notes": ["Every transition is moved up by 0.89 eV, which makes the least direct gap 4.55 eV, as in HSE06. The band gap in HSE06 is 4.52 eV, and without phonons nothing is absorbed between the two.", "The transition across r²SCAN+rVV10's least direct gap, at a point near k = (0.05, −0.22, 0.4), is weak: its Kane energy 2|p|²/m is 0.10 eV, as a mean over polarisations. The first transition at that point whose mean Kane energy is 1 eV or more lies 0.92 eV higher. But absorption is strong just above that gap, so the transition across the least direct gap doesn't describe the edge.", "Some polarisation reaches 1 per μm at 4.55 eV, and at 4.91 eV all of them do, a spread of 0.36 eV. The first polarisation lies at 35° from a and the last at 29° from b, 83° apart.", "Up to 12 eV, the mean ε₂, smoothed by 0.1 eV, has 5 peaks, of which the lowest in energy and the most prominent are 3.4 at 5.5 eV, 3.2 at 6.0 eV, 1.8 at 8.6 eV and 3.2 at 10.7 eV.", "The remaining notes are on the crystal's structure and ground state.", "Its volume ends 6% smaller than in the measured structure from which it began. The calculation leaves out thermal and zero-point expansion."]}, "run_times": {"this_property": ["HSE06 single point with band energies (33 atoms, 24 k-points, bands at 8 k-points): 21 s on 16 vCPUs (Intel Xeon).", "r²SCAN+rVV10 single point with independent-particle optics (33 atoms, 60 k-points, 125 bands, k·p interpolation between the k-points): 15 s on 16 vCPUs (AMD EPYC).", "r²SCAN+rVV10 single point with independent-particle optics (33 atoms, 60 k-points, 1 k-point for the optics, 50 empty bands): 23 s on 16 vCPUs (Intel Xeon).", "Together these used 16 vCPU-minutes."]}}